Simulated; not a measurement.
{"formula": "Mn6FeRu", "space_group": "Cmmm", "property": "relaxed structure and formation energy", "method": {"name": "r²SCAN", "program": "dft", "known_error": "On magnetic metals in our tests, it missed measured formation enthalpies by 0.08 eV per atom and volumes by 2% on average. Its competing phases and elements may have used any of our builds. Put on one zero, their energies agreed within 0.13 meV per atom in nine of ten, but about one magnetic run in fifty ended in another state."}, "notes": ["A learned potential took the relaxation's first steps, and DFT finished it. No distortion of lower symmetry was looked for, except any that an order of spins or orbitals brings, so the crystal may be unstable against one.", "The hull is built from a list of measured and predicted phases of these elements, in the same method. Most of those were relaxed by a learned potential and then loosely by DFT, which in a few left the potential's cell as it was.", "In our tests the cohesive energies of 22 transition metals missed by 0.4 eV per atom on average, and a compound carries its elements' errors in proportion.", "The states at the Fermi level are averaged over about 0.1 eV.", "A label such as Mn1 counts that element's sites, in the structure's order.", "The formation energy is relative to antiferromagnetic δ-Mn (lower in r²SCAN than its usual form), ferromagnetic bcc Fe and hcp Ru.", "Our list of phases has no other structure of this formula, so none was compared.", "r²SCAN puts the magnetic metals Cr, Fe and Co too low in energy beside many of their compounds, so one that has been made can seem unstable, most of all where that element is among its competing phases. In our tests, the formation energies of CoSb, Co₂P, Zr₂Co, HfCo₂, FeGe, FeSi and Cr₃Si lay about 0.1 to 0.2 eV per atom above measured ones, but those of Pt's alloys with Cr or Fe (CrPt₃, FePt, FePt₃ and Fe₃Pt) lay about as far below.", "A non-collinear magnetic order, of which none was calculated, may be lower.", "r²SCAN can give a metal moments that are too large, or that the real one lacks, and can choose the wrong order.", "r²SCAN's large moments on Mn made several metals' volumes over 5% too large in our tests."], "structure": {"cell": {"a": 7.094, "b": 7.851, "c": 3.92}, "sites": [["Mn", "4e", 0.25, 0.25, 0], ["Mn", "4h", 0.2479, 0, 0.5], ["Mn", "4j", 0, 0.2529, 0.5], ["Fe", "2a", 0, 0, 0], ["Ru", "2b", 0.5, 0, 0]], "relaxed_in": "r²SCAN", "before_relaxation": {"source": "a calculated one from the Alexandria database", "space_group": "Cmmm", "cell": {"a": 7.163, "b": 7.255, "c": 3.635}, "sites": [["Mn", "4e", 0.25, 0.25, 0], ["Mn", "4h", 0.2441, 0, 0.5], ["Mn", "4j", 0, 0.2425, 0.5], ["Fe", "2a", 0, 0, 0], ["Ru", "2b", 0.5, 0, 0]]}}, "values": {"formation_energy_eV_per_atom": -0.06, "energy_above_hull_meV_per_atom": 15, "cohesive_energy_eV_per_atom": 3.85, "band_gap_eV": 0.0, "states_at_fermi_level_per_eV_per_atom": 0.34, "unenhanced_sommerfeld_coefficient_mJ_per_K2_per_mol_of_atoms": 0.8, "density_g_per_cm3": 7.4, "volume_Å3_per_atom": 13.64, "magnetic_order": "ferrimagnetic", "kind_of_order_is_decided_in_this_method": true, "net_moment_μB_per_formula_unit": 9.61, "dimensions_of_bonding": 3, "is_polar": false, "nearest_neighbours_Å": {"Mn–Fe": 2.63, "Mn–Mn": 2.64, "Mn–Ru": 2.65}, "neighbours": {"Mn1": "8 Mn (4 at 2.64 and 4 at 2.77 Å), 2 Fe at 2.65 Å and 2 Ru at 2.65 Å [cuboctahedron]", "Mn2": "2 Fe at 2.63 Å, 8 Mn (2 at 2.64, 2 at 2.65 and 4 at 2.77 Å) and 2 Ru at 2.65 Å [cuboctahedron]", "Mn3": "8 Mn (6 at 2.64 and 2 at 2.65 Å), 2 Ru at 2.76 Å and 2 Fe at 2.79 Å [cuboctahedron]", "Fe": "12 Mn (4 at 2.63, 4 at 2.65 and 4 at 2.79 Å) [cuboctahedron]", "Ru": "12 Mn (8 at 2.65 and 4 at 2.76 Å) [cuboctahedron]"}, "shortest_distances_of_other_pairs_Å": {"Fe–Ru": 3.55, "Fe–Fe": 3.92, "Ru–Ru": 3.92}, "lowest_mixture_of_other_formulas": [{"formula": "Mn3Ru", "space_group": "P4/mmm", "share_of_atoms": 0.5, "formation_energy_eV_per_atom": -0.151, "structure_is_from": "our own calculations"}, {"formula": "Mn", "share_of_atoms": 0.375}, {"formula": "Fe", "share_of_atoms": 0.125}], "energy_above_that_mixture_meV_per_atom": 15}, "run_times": {"relaxation_and_ground_state": ["The learned potential PET-OMat, first guess at the structure, which DFT may not use (8 atoms): 9 s on 4 vCPUs (AMD EPYC).", "r²SCAN single point, 5 runs (8 atoms, spin-polarised): from 31 s (120 k-points) to 1.7 min (350 k-points, light settings) on 4 vCPUs (AMD EPYC), summing to 4.9 min.", "r²SCAN relaxation, 6 runs (8 atoms, spin-polarised): from 10 s (336 k-points, 4 steps) to 39 s (400 k-points, 13 steps) on 16 vCPUs (AMD EPYC), summing to 2.0 min.", "r²SCAN single point, 35 runs (spin-polarised): from 11 s (8 atoms, 360 k-points, light settings) to 39 s (8 atoms, 784 k-points) on 4 vCPUs (AMD EPYC), summing to 12 min.", "r²SCAN single point, 13 runs (spin-polarised): from 8 s (8 atoms, 350 k-points, light settings) to 49 s (16 atoms, 216 k-points, light settings) on 16 vCPUs (AMD EPYC), summing to 4.6 min.", "r²SCAN single point with band energies (8 atoms, 784 k-points, bands at 336 k-points, spin-polarised): 20 s on 16 vCPUs (AMD EPYC).", "Together these used 3.0 vCPU-hours."]}}